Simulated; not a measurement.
{"formula": "Y3Al3Cr2O12", "space_group": "Ia-3d", "property": "magnetic ground state among collinear orders", "method": {"name": "r²SCAN+U (U = 1 eV on Cr)", "program": "dft", "known_error": "On oxides and halides with a U in our tests, it told rightly whether a magnet has a net moment or is an antiferromagnet in 158 of 184, missed measured ordered moments by 0.3 μB on average, and gave an order to 10 of 11 that really have none. Its competing phases and elements may have used any of our builds. Put on one zero, their energies agreed within 0.13 meV per atom in nine of ten, but about one magnetic run in fifty ended in another state."}, "notes": ["The moments are spins alone, and a site's is that within a sphere whose radius is about 0.4 of its atom's shortest bond.", "In our tests on oxides, the gap in r²SCAN with a U missed measured ones by 0.5 eV on average, and was about as often too wide as too narrow."], "caution": "Some of these results are doubtful; see the notes after them.", "structure": {"cell": {"a": 12.14}, "sites": [["Y", "24c", 0.125, 0, 0.25], ["Al", "24d", 0.375, 0, 0.25], ["Cr", "16a", 0, 0, 0], ["O", "96h", 0.031, 0.0539, 0.6527]], "relaxed_in": "r²SCAN+U (U = 1 eV on Cr)", "starting_structure": "a calculated one from the Materials Project"}, "values": {"magnetic_order": "ferromagnetic", "kind_of_order_is_decided_in_this_method": false, "net_moment_μB_per_formula_unit": 6.0, "magnetisation_T": 0.31, "site_moments_μB": {"Cr": 2.47}, "list_of_orders": [{"order": "parallel spins", "energy_meV_per_magnetic_atom": 0}, {"order": "spins opposed in all of the Cr–Cr pairs at 5.26 Å", "energy_meV_per_magnetic_atom": 0.1}, {"order": "spins opposed in 1/4 of the Cr–Cr pairs at 5.26 Å", "energy_meV_per_magnetic_atom": 0.2}, {"order": "spins opposed in 3/4 of the Cr–Cr pairs at 5.26 Å", "energy_meV_per_magnetic_atom": 0.3}]}, "ground_state": {"method": "r²SCAN+U", "program": "dft", "energy_above_hull_meV_per_atom": 0}, "notes_on_the_results": {"notes": ["By their coarse meshes of k-points, the list's energies can be several meV off.", "The lowest orders that were compared lie within 1 meV per magnetic atom of each other, so in this method the crystal would order only below about 10 K, if at all, unless other pairs of spins couple more strongly.", "The magnetic order is undecided, since the lowest states are too close to rank with confidence. One of them has opposed spins and no net moment, and the values are for another.", "This is the lowest state found from 16 collinear starts. The list's distances and energies, per Cr, are from rougher runs with fewer k-points, on the structure relaxed from parallel spins. With the full k-points, and relaxed only where that promised a gain, the best other state lies 0.1 meV per Cr higher. The gap depends on the order: in r²SCAN+U and on the same k-points, another state, with opposed spins and no net moment, has a gap that is 0.30 eV wider. The list leaves out further states, from +0.3 up."]}}